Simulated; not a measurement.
{"material": "amorphous Nb₀.₇Al₀.₃O₂.₂ on GaN", "family": "amorphous insulators on GaN and silicon carbide", "design": {"channel": "GaN", "host": "Nb", "guest": "Al", "share": 0.3, "nitrogen": 0}, "what": "one periodic stack of amorphous Nb₀.₇Al₀.₃O₂.₂ and GaN(0001), with two interfaces", "formula": "Al10Ga120Nb24H18N120O84", "method": "Quenched from the melt with the learned potential PET-MAD, and partly relaxed in r²SCAN with the channel's inner planes held. The barriers use this stack's line-up, HSE06 edges for the channel, and dielectric-dependent PBE0 edges for the vibrating glass. The channel is two mirrored halves, whose backs are capped with hydrogen and face each other across a gap.", "check_against_measurements": {"summary": "Barriers for holes were compared with 18 photoemission values from three groups, mostly of simple oxides on GaN. A change of insulator within one group's values was 0.63 eV off, against 1.03 eV for predicting no change, but among the metal oxides alone it was hardly better than predicting no change. Barriers for electrons failed the same check (1.6 eV off, no better than no change), and oxynitrides, the interface's own dipole and the other properties are unchecked.", "properties": {"barrier for holes": {"bar": "missed, with an error in a change of 0.63 eV, where 0.5 was allowed and predicting no change gives 1.03", "least_change_taken_as_resolved": "0.65 eV"}}, "failed": {"barrier for electrons": "an error in a change of 1.63 eV, against a bar of 0.50 and 1.60 for predicting no change"}}, "known_limit": "Against 12 measured cases on GaN and SiC, ten of this method's conduction edges were within about 0.8 eV, as often high as low. MgO's was about 3 eV too low, and that of an oxide of Al and Ti 1.5 eV too high. So a change in the barrier for electrons between insulators was no better than predicting none.", "caveats": ["By our own rule, a cell is partly crystallised if its cations' strongest Bragg peak is over half a perfect crystal's. Glassy ones have 0.15 to 0.4 of it, and some lie between.", "The hybrid's gaps of these glasses can miss those of real films by about 2 eV either way. Silica's is 9.9 eV against a measured 8.9 (Afanas'ev and Stesmans, 2000), and MgO's barriers on GaN are 2.3 eV for holes and 0.1 for electrons, against a measured 1.2 and 2.8 (Supardan and colleagues, 2019)."], "quench_ps": 13.8, "partly_crystallised": false, "strongest_bragg_peak_of_the_cations": 0.249, "barriers_ev": {"electrons": 0.574, "holes": 2.07}, "r2scan_gap_at_one_k_point_ev": 1.407, "largest_force_left_ev_angstrom": 0.055, "structure_from_learned_potential": {"lattice_angstrom": [[9.567, 5.524, 0.0], [-9.567, 5.524, 0.0], [0.0, 0.0, 48.641]], "sites_fractional": [["Ga", 0.9999, 0.5051, 0.5785], ["Ga", 0.1688, 0.8392, 0.5791], ["Ga", 0.0047, 0.0062, 0.5772], ["Ga", 0.1721, 0.3383, 0.5745], ["Ga", 0.3356, 0.6673, 0.5753], ["Ga", 0.3353, 0.1719, 0.5787], ["Ga", 0.5036, 0.5045, 0.5781], ["Ga", 0.6731, 0.8429, 0.5766], ["Ga", 0.5011, 0.0037, 0.5777], ["Ga", 0.6681, 0.3394, 0.5778], ["Ga", 0.838, 0.6712, 0.5769], ["Ga", 0.8413, 0.1732, 0.5775], ["N", 0.1679, 0.6712, 0.5651], ["N", 0.3357, 0.0044, 0.5648], ["N", 0.1678, 0.1692, 0.563], ["N", 0.338, 0.5046, 0.5623], ["N", 0.5036, 0.8379, 0.5635], ["N", 0.5036, 0.3369, 0.5637], ["N", 0.6711, 0.6736, 0.565], ["N", 0.8382, 0.0065, 0.5634], ["N", 0.6709, 0.1713, 0.5658], ["N", 0.8354, 0.5033, 0.5637], ["N", 0.0029, 0.8383, 0.5639], ["N", 0.0037, 0.3408, 0.5636], ["Ga", 0.1661, 0.6673, 0.5243], ["Ga", 0.3333, 0.0007, 0.5244], ["Ga", 0.1669, 0.1664, 0.5235], ["Ga", 0.3344, 0.5006, 0.523], ["Ga", 0.5008, 0.8343, 0.5236], ["Ga", 0.5001, 0.3335, 0.5241], ["Ga", 0.6669, 0.6671, 0.5242], ["Ga", 0.8345, 0.001, 0.5236], ["Ga", 0.6673, 0.1675, 0.5244], ["Ga", 0.8336, 0.5001, 0.5238], ["Ga", 0.0006, 0.8341, 0.524], ["Ga", 0.0004, 0.3345, 0.5236], ["N", 0.0, 0.5, 0.5103], ["N", 0.1667, 0.8333, 0.5103], ["N", 0.0, 0.0, 0.5103], ["N", 0.1667, 0.3333, 0.5103], ["N", 0.3333, 0.6667, 0.5103], ["N", 0.3333, 0.1667, 0.5103], ["N", 0.5, 0.5, 0.5103], ["N", 0.6667, 0.8333, 0.5103], ["N", 0.5, 0.0, 0.5103], ["N", 0.6667, 0.3333, 0.5103], ["N", 0.8333, 0.6667, 0.5103], ["N", 0.8333, 0.1667, 0.5103], ["Ga", 0.0, 0.5, 0.47], ["Ga", 0.1667, 0.8333, 0.47], ["Ga", 0.0, 0.0, 0.47], ["Ga", 0.1667, 0.3333, 0.47], ["Ga", 0.3333, 0.6667, 0.47], ["Ga", 0.3333, 0.1667, 0.47], ["Ga", 0.5, 0.5, 0.47], ["Ga", 0.6667, 0.8333, 0.47], ["Ga", 0.5, 0.0, 0.47], ["Ga", 0.6667, 0.3333, 0.47], ["Ga", 0.8333, 0.6667, 0.47], ["Ga", 0.8333, 0.1667, 0.47], ["N", 0.1667, 0.6667, 0.4569], ["N", 0.3333, 1.0, 0.4569], ["N", 0.1667, 0.1667, 0.4569], ["N", 0.3333, 0.5, 0.4569], ["N", 0.5, 0.8333, 0.4569], ["N", 0.5, 0.3333, 0.4569], ["N", 0.6667, 0.6667, 0.4569], ["N", 0.8333, 1.0, 0.4569], ["N", 0.6667, 0.1667, 0.4569], ["N", 0.8333, 0.5, 0.4569], ["N", 0.0, 0.8333, 0.4569], ["N", 1.0, 0.3333, 0.4569], ["Ga", 0.1667, 0.6667, 0.4166], ["Ga", 0.3333, 1.0, 0.4166], ["Ga", 0.1667, 0.1667, 0.4166], ["Ga", 0.3333, 0.5, 0.4166], ["Ga", 0.5, 0.8333, 0.4166], ["Ga", 0.5, 0.3333, 0.4166], ["Ga", 0.6667, 0.6667, 0.4166], ["Ga", 0.8333, 1.0, 0.4166], ["Ga", 0.6667, 0.1667, 0.4166], ["Ga", 0.8333, 0.5, 0.4166], ["Ga", 0.0, 0.8333, 0.4166], ["Ga", 1.0, 0.3333, 0.4166], ["N", 0.0, 0.5, 0.4035], ["N", 0.1667, 0.8333, 0.4035], ["N", 0.0, 0.0, 0.4035], ["N", 0.1667, 0.3333, 0.4035], ["N", 0.3333, 0.6667, 0.4035], ["N", 0.3333, 0.1667, 0.4035], ["N", 0.5, 0.5, 0.4035], ["N", 0.6667, 0.8333, 0.4035], ["N", 0.5, 0.0, 0.4035], ["N", 0.6667, 0.3333, 0.4035], ["N", 0.8333, 0.6667, 0.4035], ["N", 0.8333, 0.1667, 0.4035], ["Ga", 0.0, 0.5, 0.3632], ["Ga", 0.1667, 0.8333, 0.3632], ["Ga", 0.0, 0.0, 0.3632], ["Ga", 0.1667, 0.3333, 0.3632], ["Ga", 0.3333, 0.6667, 0.3632], ["Ga", 0.3333, 0.1667, 0.3632], ["Ga", 0.5, 0.5, 0.3632], ["Ga", 0.6667, 0.8333, 0.3632], ["Ga", 0.5, 0.0, 0.3632], ["Ga", 0.6667, 0.3333, 0.3632], ["Ga", 0.8333, 0.6667, 0.3632], ["Ga", 0.8333, 0.1667, 0.3632], ["N", 0.1667, 0.6667, 0.3501], ["N", 0.3333, 1.0, 0.3501], ["N", 0.1667, 0.1667, 0.3501], ["N", 0.3333, 0.5, 0.3501], ["N", 0.5, 0.8333, 0.3501], ["N", 0.5, 0.3333, 0.3501], ["N", 0.6667, 0.6667, 0.3501], ["N", 0.8333, 1.0, 0.3501], ["N", 0.6667, 0.1667, 0.3501], ["N", 0.8333, 0.5, 0.3501], ["N", 0.0, 0.8333, 0.3501], ["N", 1.0, 0.3333, 0.3501], ["H", 0.3333, 1.0, 0.3291], ["H", 0.1667, 0.1667, 0.3291], ["H", 0.3333, 0.5, 0.3291], ["H", 0.5, 0.8333, 0.3291], ["H", 0.6667, 0.6667, 0.3291], ["H", 0.6667, 0.1667, 0.3291], ["H", 0.8333, 0.5, 0.3291], ["H", 0.0, 0.8333, 0.3291], ["H", 1.0, 0.3333, 0.3291], ["Ga", 0.9999, 0.4974, 0.9968], ["Ga", 0.1631, 0.8343, 0.0019], ["Ga", 0.9973, 0.9997, 0.0011], ["Ga", 0.1683, 0.3364, 0.999], ["Ga", 0.3348, 0.6654, 0.0004], ["Ga", 0.3309, 0.1657, 0.0036], ["Ga", 0.4971, 0.4975, 0.0013], ["Ga", 0.6662, 0.8348, 0.002], ["Ga", 0.4913, 0.9918, 0.0004], ["Ga", 0.6654, 0.3354, 0.999], ["Ga", 0.8366, 0.6701, 0.9976], ["Ga", 0.8399, 0.172, 0.0023], ["N", 0.1658, 0.6663, 0.0119], ["N", 0.3315, 0.9995, 0.0147], ["N", 0.1634, 0.1675, 0.0131], ["N", 0.3324, 0.4989, 0.0143], ["N", 0.4993, 0.8324, 0.0146], ["N", 0.5006, 0.3326, 0.0145], ["N", 0.6678, 0.6661, 0.0119], ["N", 0.8324, 0.0011, 0.0146], ["N", 0.6639, 0.1648, 0.0109], ["N", 0.8338, 0.5017, 0.0112], ["N", 0.9958, 0.8329, 0.0142], ["N", 0.0042, 0.338, 0.0142], ["Ga", 0.1662, 0.6656, 0.0526], ["Ga", 0.3332, 0.9995, 0.0542], ["Ga", 0.1655, 0.1674, 0.0534], ["Ga", 0.3328, 0.4996, 0.0536], ["Ga", 0.4996, 0.8329, 0.0539], ["Ga", 0.5009, 0.3337, 0.0539], ["Ga", 0.6676, 0.6664, 0.0529], ["Ga", 0.8335, 0.0002, 0.0541], ["Ga", 0.6659, 0.1665, 0.0526], ["Ga", 0.8343, 0.5008, 0.0521], ["Ga", 0.9989, 0.8329, 0.0537], ["Ga", 0.0017, 0.3351, 0.0535], ["N", 0.0, 0.5, 0.0666], ["N", 0.1667, 0.8333, 0.0666], ["N", 0.0, 0.0, 0.0666], ["N", 0.1667, 0.3333, 0.0666], ["N", 0.3333, 0.6667, 0.0666], ["N", 0.3333, 0.1667, 0.0666], ["N", 0.5, 0.5, 0.0666], ["N", 0.6667, 0.8333, 0.0666], ["N", 0.5, 0.0, 0.0666], ["N", 0.6667, 0.3333, 0.0666], ["N", 0.8333, 0.6667, 0.0666], ["N", 0.8333, 0.1667, 0.0666], ["Ga", 0.0, 0.5, 0.1068], ["Ga", 0.1667, 0.8333, 0.1068], ["Ga", 0.0, 0.0, 0.1068], ["Ga", 0.1667, 0.3333, 0.1068], ["Ga", 0.3333, 0.6667, 0.1068], ["Ga", 0.3333, 0.1667, 0.1068], ["Ga", 0.5, 0.5, 0.1068], ["Ga", 0.6667, 0.8333, 0.1068], ["Ga", 0.5, 0.0, 0.1068], ["Ga", 0.6667, 0.3333, 0.1068], ["Ga", 0.8333, 0.6667, 0.1068], ["Ga", 0.8333, 0.1667, 0.1068], ["N", 0.1667, 0.6667, 0.1199], ["N", 0.3333, 1.0, 0.1199], ["N", 0.1667, 0.1667, 0.1199], ["N", 0.3333, 0.5, 0.1199], ["N", 0.5, 0.8333, 0.1199], ["N", 0.5, 0.3333, 0.1199], ["N", 0.6667, 0.6667, 0.1199], ["N", 0.8333, 1.0, 0.1199], ["N", 0.6667, 0.1667, 0.1199], ["N", 0.8333, 0.5, 0.1199], ["N", 0.0, 0.8333, 0.1199], ["N", 1.0, 0.3333, 0.1199], ["Ga", 0.1667, 0.6667, 0.1602], ["Ga", 0.3333, 1.0, 0.1602], ["Ga", 0.1667, 0.1667, 0.1602], ["Ga", 0.3333, 0.5, 0.1602], ["Ga", 0.5, 0.8333, 0.1602], ["Ga", 0.5, 0.3333, 0.1602], ["Ga", 0.6667, 0.6667, 0.1602], ["Ga", 0.8333, 1.0, 0.1602], ["Ga", 0.6667, 0.1667, 0.1602], ["Ga", 0.8333, 0.5, 0.1602], ["Ga", 0.0, 0.8333, 0.1602], ["Ga", 1.0, 0.3333, 0.1602], ["N", 0.0, 0.5, 0.1733], ["N", 0.1667, 0.8333, 0.1733], ["N", 0.0, 0.0, 0.1733], ["N", 0.1667, 0.3333, 0.1733], ["N", 0.3333, 0.6667, 0.1733], ["N", 0.3333, 0.1667, 0.1733], ["N", 0.5, 0.5, 0.1733], ["N", 0.6667, 0.8333, 0.1733], ["N", 0.5, 0.0, 0.1733], ["N", 0.6667, 0.3333, 0.1733], ["N", 0.8333, 0.6667, 0.1733], ["N", 0.8333, 0.1667, 0.1733], ["Ga", 0.0, 0.5, 0.2136], ["Ga", 0.1667, 0.8333, 0.2136], ["Ga", 0.0, 0.0, 0.2136], ["Ga", 0.1667, 0.3333, 0.2136], ["Ga", 0.3333, 0.6667, 0.2136], ["Ga", 0.3333, 0.1667, 0.2136], ["Ga", 0.5, 0.5, 0.2136], ["Ga", 0.6667, 0.8333, 0.2136], ["Ga", 0.5, 0.0, 0.2136], ["Ga", 0.6667, 0.3333, 0.2136], ["Ga", 0.8333, 0.6667, 0.2136], ["Ga", 0.8333, 0.1667, 0.2136], ["N", 0.1667, 0.6667, 0.2267], ["N", 0.3333, 1.0, 0.2267], ["N", 0.1667, 0.1667, 0.2267], ["N", 0.3333, 0.5, 0.2267], ["N", 0.5, 0.8333, 0.2267], ["N", 0.5, 0.3333, 0.2267], ["N", 0.6667, 0.6667, 0.2267], ["N", 0.8333, 1.0, 0.2267], ["N", 0.6667, 0.1667, 0.2267], ["N", 0.8333, 0.5, 0.2267], ["N", 0.0, 0.8333, 0.2267], ["N", 1.0, 0.3333, 0.2267], ["H", 0.3333, 1.0, 0.2477], ["H", 0.1667, 0.1667, 0.2477], ["H", 0.3333, 0.5, 0.2477], ["H", 0.5, 0.8333, 0.2477], ["H", 0.6667, 0.6667, 0.2477], ["H", 0.6667, 0.1667, 0.2477], ["H", 0.8333, 0.5, 0.2477], ["H", 0.0, 0.8333, 0.2477], ["H", 1.0, 0.3333, 0.2477], ["Nb", 0.4689, 0.2789, 0.9417], ["Nb", 0.2297, 0.3683, 0.6924], ["O", 0.6684, 0.8713, 0.9646], ["Nb", 0.0425, 0.8861, 0.6416], ["O", 0.4824, 0.4968, 0.6145], ["O", 0.7162, 0.5729, 0.7978], ["O", 0.9495, 0.1163, 0.8561], ["O", 0.9058, 0.6098, 0.8454], ["O", 0.7989, 0.094, 0.664], ["O", 0.3844, 0.1879, 0.8323], ["O", 0.9837, 0.4782, 0.6168], ["O", 0.3612, 0.6834, 0.6135], ["O", 0.9446, 0.7724, 0.8986], ["O", 0.5934, 0.7499, 0.6606], ["O", 0.2744, 0.529, 0.8089], ["O", 0.8571, 0.6601, 0.6147], ["Al", 0.9278, 0.4637, 0.8524], ["O", 0.4964, 0.9814, 0.6159], ["O", 0.1969, 0.4957, 0.9191], ["O", 0.6396, 0.4181, 0.8507], ["Al", 0.5435, 0.0262, 0.9023], ["O", 0.5431, 0.6117, 0.8383], ["O", 0.0266, 0.5114, 0.8831], ["O", 0.505, 0.1109, 0.8754], ["Nb", 0.9787, 0.8572, 0.9358], ["O", 0.932, 0.7153, 0.6657], ["O", 0.1, 0.622, 0.7848], ["O", 0.7932, 0.2958, 0.8628], ["O", 0.2068, 0.928, 0.7955], ["O", 0.41, 0.3761, 0.917], ["Nb", 0.5603, 0.2221, 0.8455], ["O", 0.3103, 0.3068, 0.7179], ["Nb", 0.4055, 0.6582, 0.8322], ["O", 0.9826, 0.9958, 0.6155], ["O", 0.6092, 0.6731, 0.706], ["Al", 0.617, 0.9979, 0.8046], ["O", 0.8068, 0.2313, 0.7199], ["O", 0.3123, 0.5614, 0.7002], ["O", 0.897, 0.1882, 0.9655], ["O", 0.4832, 0.8354, 0.8178], ["O", 0.898, 0.0558, 0.7522], ["Al", 0.0328, 0.3537, 0.6264], ["O", 0.4969, 0.679, 0.9222], ["O", 0.3805, 0.6637, 0.9642], ["O", 0.8712, 0.936, 0.9175], ["O", 0.8684, 0.7104, 0.9595], ["O", 0.2995, 0.835, 0.752], ["O", 0.0139, 0.4207, 0.8281], ["Al", 0.0401, 0.3609, 0.9428], ["O", 0.1378, 0.0423, 0.738], ["Nb", 0.0777, 0.451, 0.7917], ["O", 0.1263, 0.3691, 0.761], ["O", 0.6866, 0.3717, 0.6162], ["O", 0.5338, 0.8851, 0.7167], ["O", 0.1701, 0.9857, 0.921], ["Nb", 0.0159, 0.7991, 0.8628], ["O", 0.3279, 0.6524, 0.867], ["O", 0.1518, 0.0029, 0.6658], ["Nb", 0.468, 0.9749, 0.7404], ["Nb", 0.3704, 0.51, 0.9365], ["Nb", 0.2852, 0.9228, 0.9365], ["O", 0.1459, 0.8726, 0.9655], ["O", 0.4111, 0.8139, 0.6669], ["Nb", 0.9598, 0.9049, 0.7451], ["O", 0.3183, 0.194, 0.6145], ["O", 0.4206, 0.9207, 0.9652], ["O", 0.3317, 0.164, 0.9653], ["O", 0.1519, 0.8532, 0.6163], ["O", 0.1853, 0.363, 0.9611], ["O", 0.3398, 0.2096, 0.7738], ["O", 0.8665, 0.8274, 0.7127], ["O", 0.6334, 0.3414, 0.9611], ["O", 0.9937, 0.4677, 0.9605], ["O", 0.4006, 0.8565, 0.9128], ["Nb", 0.1975, 0.6477, 0.895], ["O", 0.1711, 0.7825, 0.8703], ["Nb", 0.7113, 0.5968, 0.8321], ["O", 0.0403, 0.2687, 0.7092], ["O", 0.8927, 0.3082, 0.7778], ["Nb", 0.4844, 0.7287, 0.6931], ["Al", 0.8448, 0.0177, 0.6326], ["O", 0.0988, 0.1415, 0.8081], ["Nb", 0.2485, 0.1082, 0.8041], ["O", 0.9286, 0.2204, 0.9155], ["Al", 0.1491, 0.7877, 0.7718], ["Nb", 0.8026, 0.5088, 0.6396], ["Nb", 0.7632, 0.7292, 0.6778], ["Al", 0.5002, 0.8237, 0.944], ["O", 0.432, 0.1159, 0.7304], ["O", 0.7713, 0.0027, 0.8141], ["O", 0.8567, 0.8945, 0.6572], ["Nb", 0.9411, 0.2349, 0.7465], ["O", 0.9142, 0.8925, 0.7876], ["O", 0.8914, 0.1843, 0.6152], ["O", 0.6854, 0.8924, 0.6148], ["O", 0.583, 0.0169, 0.7703], ["O", 0.6126, 0.1397, 0.8195], ["O", 0.4703, 0.4602, 0.9643], ["Al", 0.3146, 0.1771, 0.7376], ["Nb", 0.8165, 0.0279, 0.9421], ["O", 0.8334, 0.3855, 0.6675], ["O", 0.006, 0.7707, 0.7542], ["Nb", 0.9218, 0.9772, 0.8203], ["O", 0.4614, 0.1125, 0.9248], ["O", 0.6414, 0.0107, 0.9311], ["Nb", 0.8801, 0.2593, 0.6824], ["O", 0.1561, 0.7315, 0.9251], ["O", 0.09, 0.9664, 0.8441], ["O", 0.183, 0.3596, 0.6128], ["O", 0.6824, 0.5396, 0.6631], ["O", 0.0611, 0.3508, 0.6626], ["Al", 0.3348, 0.3488, 0.6258], ["O", 0.6818, 0.0251, 0.8812], ["Nb", 0.4947, 0.8303, 0.6323], ["O", 0.3111, 0.3526, 0.6618], ["O", 0.8338, 0.7967, 0.8426], ["O", 0.9641, 0.9883, 0.9633], ["Nb", 0.8555, 0.1726, 0.8774]]}, "structure_after_r2scan": {"lattice_angstrom": [[9.567, 5.524, 0.0], [-9.567, 5.524, 0.0], [0.0, 0.0, 48.641]], "sites_fractional": [["Ga", 0.999, 0.5015, 0.5782], ["Ga", 0.1672, 0.8369, 0.5785], ["Ga", 0.0032, 0.0026, 0.5765], ["Ga", 0.1711, 0.336, 0.5742], ["Ga", 0.3346, 0.6655, 0.5747], ["Ga", 0.3344, 0.1701, 0.5783], ["Ga", 0.5019, 0.5018, 0.5778], ["Ga", 0.6707, 0.8394, 0.5759], ["Ga", 0.4997, 0.0008, 0.5774], ["Ga", 0.6671, 0.3366, 0.5768], ["Ga", 0.8369, 0.6676, 0.5764], ["Ga", 0.8399, 0.1693, 0.577], ["N", 0.1664, 0.6687, 0.565], ["N", 0.3347, 0.0024, 0.5647], ["N", 0.1665, 0.167, 0.5628], ["N", 0.3367, 0.5025, 0.5621], ["N", 0.5021, 0.8358, 0.5631], ["N", 0.5029, 0.3351, 0.5634], ["N", 0.6701, 0.6707, 0.5647], ["N", 0.8367, 0.0033, 0.5631], ["N", 0.6698, 0.1683, 0.5655], ["N", 0.8351, 0.5005, 0.5633], ["N", 0.0016, 0.8352, 0.5635], ["N", 0.0024, 0.3376, 0.5634], ["Ga", 0.1658, 0.667, 0.5241], ["Ga", 0.3332, 0.0006, 0.5243], ["Ga", 0.1668, 0.1662, 0.5233], ["Ga", 0.3343, 0.5003, 0.5228], ["Ga", 0.5006, 0.8341, 0.5233], ["Ga", 0.5, 0.3333, 0.5238], ["Ga", 0.6668, 0.6668, 0.524], ["Ga", 0.8343, 0.0006, 0.5233], ["Ga", 0.6671, 0.1669, 0.5243], ["Ga", 0.8337, 0.4999, 0.5235], ["Ga", 0.0004, 0.8337, 0.5237], ["Ga", 0.0002, 0.3343, 0.5235], ["N", 0.0, 0.5, 0.5103], ["N", 0.1667, 0.8333, 0.5103], ["N", 0.0, 0.0, 0.5103], ["N", 0.1667, 0.3333, 0.5103], ["N", 0.3333, 0.6667, 0.5103], ["N", 0.3333, 0.1667, 0.5103], ["N", 0.5, 0.5, 0.5103], ["N", 0.6667, 0.8333, 0.5103], ["N", 0.5, 0.0, 0.5103], ["N", 0.6667, 0.3333, 0.5103], ["N", 0.8333, 0.6667, 0.5103], ["N", 0.8333, 0.1667, 0.5103], ["Ga", 0.0, 0.5, 0.47], ["Ga", 0.1667, 0.8333, 0.47], ["Ga", 0.0, 0.0, 0.47], ["Ga", 0.1667, 0.3333, 0.47], ["Ga", 0.3333, 0.6667, 0.47], ["Ga", 0.3333, 0.1667, 0.47], ["Ga", 0.5, 0.5, 0.47], ["Ga", 0.6667, 0.8333, 0.47], ["Ga", 0.5, 0.0, 0.47], ["Ga", 0.6667, 0.3333, 0.47], ["Ga", 0.8333, 0.6667, 0.47], ["Ga", 0.8333, 0.1667, 0.47], ["N", 0.1667, 0.6667, 0.4569], ["N", 0.3333, 1.0, 0.4569], ["N", 0.1667, 0.1667, 0.4569], ["N", 0.3333, 0.5, 0.4569], ["N", 0.5, 0.8333, 0.4569], ["N", 0.5, 0.3333, 0.4569], ["N", 0.6667, 0.6667, 0.4569], ["N", 0.8333, 1.0, 0.4569], ["N", 0.6667, 0.1667, 0.4569], ["N", 0.8333, 0.5, 0.4569], ["N", 0.0, 0.8333, 0.4569], ["N", 1.0, 0.3333, 0.4569], ["Ga", 0.1667, 0.6667, 0.4166], ["Ga", 0.3333, 1.0, 0.4166], ["Ga", 0.1667, 0.1667, 0.4166], ["Ga", 0.3333, 0.5, 0.4166], ["Ga", 0.5, 0.8333, 0.4166], ["Ga", 0.5, 0.3333, 0.4166], ["Ga", 0.6667, 0.6667, 0.4166], ["Ga", 0.8333, 1.0, 0.4166], ["Ga", 0.6667, 0.1667, 0.4166], ["Ga", 0.8333, 0.5, 0.4166], ["Ga", 0.0, 0.8333, 0.4166], ["Ga", 1.0, 0.3333, 0.4166], ["N", 0.0, 0.5, 0.4035], ["N", 0.1667, 0.8333, 0.4035], ["N", 0.0, 0.0, 0.4035], ["N", 0.1667, 0.3333, 0.4035], ["N", 0.3333, 0.6667, 0.4035], ["N", 0.3333, 0.1667, 0.4035], ["N", 0.5, 0.5, 0.4035], ["N", 0.6667, 0.8333, 0.4035], ["N", 0.5, 0.0, 0.4035], ["N", 0.6667, 0.3333, 0.4035], ["N", 0.8333, 0.6667, 0.4035], ["N", 0.8333, 0.1667, 0.4035], ["Ga", 0.0, 0.5, 0.3632], ["Ga", 0.1667, 0.8333, 0.3632], ["Ga", 0.0, 0.0, 0.3632], ["Ga", 0.1667, 0.3333, 0.3632], ["Ga", 0.3333, 0.6667, 0.3632], ["Ga", 0.3333, 0.1667, 0.3632], ["Ga", 0.5, 0.5, 0.3632], ["Ga", 0.6667, 0.8333, 0.3632], ["Ga", 0.5, 0.0, 0.3632], ["Ga", 0.6667, 0.3333, 0.3632], ["Ga", 0.8333, 0.6667, 0.3632], ["Ga", 0.8333, 0.1667, 0.3632], ["N", 0.1667, 0.6667, 0.3501], ["N", 0.3333, 1.0, 0.3501], ["N", 0.1667, 0.1667, 0.3501], ["N", 0.3333, 0.5, 0.3501], ["N", 0.5, 0.8333, 0.3501], ["N", 0.5, 0.3333, 0.3501], ["N", 0.6667, 0.6667, 0.3501], ["N", 0.8333, 1.0, 0.3501], ["N", 0.6667, 0.1667, 0.3501], ["N", 0.8333, 0.5, 0.3501], ["N", 0.0, 0.8333, 0.3501], ["N", 1.0, 0.3333, 0.3501], ["H", 0.3333, 1.0, 0.3291], ["H", 0.1667, 0.1667, 0.3291], ["H", 0.3333, 0.5, 0.3291], ["H", 0.5, 0.8333, 0.3291], ["H", 0.6667, 0.6667, 0.3291], ["H", 0.6667, 0.1667, 0.3291], ["H", 0.8333, 0.5, 0.3291], ["H", 0.0, 0.8333, 0.3291], ["H", 1.0, 0.3333, 0.3291], ["Ga", 0.9989, 0.4949, 0.9963], ["Ga", 0.1617, 0.8319, 0.0015], ["Ga", 0.9962, 0.9976, 0.001], ["Ga", 0.1675, 0.3345, 0.9991], ["Ga", 0.3336, 0.663, 0.0002], ["Ga", 0.3303, 0.1639, 0.0032], ["Ga", 0.496, 0.4945, 0.0012], ["Ga", 0.665, 0.8324, 0.0018], ["Ga", 0.4895, 0.9894, 0.0001], ["Ga", 0.6644, 0.3331, 0.9988], ["Ga", 0.8349, 0.6676, 0.9975], ["Ga", 0.8387, 0.17, 0.002], ["N", 0.1646, 0.6642, 0.0116], ["N", 0.3299, 0.9971, 0.0144], ["N", 0.1629, 0.1656, 0.0129], ["N", 0.3319, 0.497, 0.0141], ["N", 0.4983, 0.8304, 0.0144], ["N", 0.4997, 0.3301, 0.0143], ["N", 0.6666, 0.6637, 0.0118], ["N", 0.8315, 0.9993, 0.0144], ["N", 0.6628, 0.1626, 0.0108], ["N", 0.8331, 0.4998, 0.0109], ["N", 0.9949, 0.8311, 0.0139], ["N", 0.0032, 0.3357, 0.014], ["Ga", 0.1659, 0.6653, 0.0525], ["Ga", 0.333, 0.9993, 0.0541], ["Ga", 0.1656, 0.1672, 0.0534], ["Ga", 0.3327, 0.4994, 0.0536], ["Ga", 0.4995, 0.8328, 0.0538], ["Ga", 0.5007, 0.3334, 0.0539], ["Ga", 0.6674, 0.6661, 0.0529], ["Ga", 0.8333, 0.0, 0.054], ["Ga", 0.6657, 0.1662, 0.0526], ["Ga", 0.8341, 0.5005, 0.052], ["Ga", 0.9987, 0.8327, 0.0536], ["Ga", 0.0015, 0.3349, 0.0534], ["N", 0.0, 0.5, 0.0666], ["N", 0.1667, 0.8333, 0.0666], ["N", 0.0, 0.0, 0.0666], ["N", 0.1667, 0.3333, 0.0666], ["N", 0.3333, 0.6667, 0.0666], ["N", 0.3333, 0.1667, 0.0666], ["N", 0.5, 0.5, 0.0666], ["N", 0.6667, 0.8333, 0.0666], ["N", 0.5, 0.0, 0.0666], ["N", 0.6667, 0.3333, 0.0666], ["N", 0.8333, 0.6667, 0.0666], ["N", 0.8333, 0.1667, 0.0666], ["Ga", 0.0, 0.5, 0.1068], ["Ga", 0.1667, 0.8333, 0.1068], ["Ga", 0.0, 0.0, 0.1068], ["Ga", 0.1667, 0.3333, 0.1068], ["Ga", 0.3333, 0.6667, 0.1068], ["Ga", 0.3333, 0.1667, 0.1068], ["Ga", 0.5, 0.5, 0.1068], ["Ga", 0.6667, 0.8333, 0.1068], ["Ga", 0.5, 0.0, 0.1068], ["Ga", 0.6667, 0.3333, 0.1068], ["Ga", 0.8333, 0.6667, 0.1068], ["Ga", 0.8333, 0.1667, 0.1068], ["N", 0.1667, 0.6667, 0.1199], ["N", 0.3333, 1.0, 0.1199], ["N", 0.1667, 0.1667, 0.1199], ["N", 0.3333, 0.5, 0.1199], ["N", 0.5, 0.8333, 0.1199], ["N", 0.5, 0.3333, 0.1199], ["N", 0.6667, 0.6667, 0.1199], ["N", 0.8333, 1.0, 0.1199], ["N", 0.6667, 0.1667, 0.1199], ["N", 0.8333, 0.5, 0.1199], ["N", 0.0, 0.8333, 0.1199], ["N", 1.0, 0.3333, 0.1199], ["Ga", 0.1667, 0.6667, 0.1602], ["Ga", 0.3333, 1.0, 0.1602], ["Ga", 0.1667, 0.1667, 0.1602], ["Ga", 0.3333, 0.5, 0.1602], ["Ga", 0.5, 0.8333, 0.1602], ["Ga", 0.5, 0.3333, 0.1602], ["Ga", 0.6667, 0.6667, 0.1602], ["Ga", 0.8333, 1.0, 0.1602], ["Ga", 0.6667, 0.1667, 0.1602], ["Ga", 0.8333, 0.5, 0.1602], ["Ga", 0.0, 0.8333, 0.1602], ["Ga", 1.0, 0.3333, 0.1602], ["N", 0.0, 0.5, 0.1733], ["N", 0.1667, 0.8333, 0.1733], ["N", 0.0, 0.0, 0.1733], ["N", 0.1667, 0.3333, 0.1733], ["N", 0.3333, 0.6667, 0.1733], ["N", 0.3333, 0.1667, 0.1733], ["N", 0.5, 0.5, 0.1733], ["N", 0.6667, 0.8333, 0.1733], ["N", 0.5, 0.0, 0.1733], ["N", 0.6667, 0.3333, 0.1733], ["N", 0.8333, 0.6667, 0.1733], ["N", 0.8333, 0.1667, 0.1733], ["Ga", 0.0, 0.5, 0.2136], ["Ga", 0.1667, 0.8333, 0.2136], ["Ga", 0.0, 0.0, 0.2136], ["Ga", 0.1667, 0.3333, 0.2136], ["Ga", 0.3333, 0.6667, 0.2136], ["Ga", 0.3333, 0.1667, 0.2136], ["Ga", 0.5, 0.5, 0.2136], ["Ga", 0.6667, 0.8333, 0.2136], ["Ga", 0.5, 0.0, 0.2136], ["Ga", 0.6667, 0.3333, 0.2136], ["Ga", 0.8333, 0.6667, 0.2136], ["Ga", 0.8333, 0.1667, 0.2136], ["N", 0.1667, 0.6667, 0.2267], ["N", 0.3333, 1.0, 0.2267], ["N", 0.1667, 0.1667, 0.2267], ["N", 0.3333, 0.5, 0.2267], ["N", 0.5, 0.8333, 0.2267], ["N", 0.5, 0.3333, 0.2267], ["N", 0.6667, 0.6667, 0.2267], ["N", 0.8333, 1.0, 0.2267], ["N", 0.6667, 0.1667, 0.2267], ["N", 0.8333, 0.5, 0.2267], ["N", 0.0, 0.8333, 0.2267], ["N", 1.0, 0.3333, 0.2267], ["H", 0.3333, 1.0, 0.2477], ["H", 0.1667, 0.1667, 0.2477], ["H", 0.3333, 0.5, 0.2477], ["H", 0.5, 0.8333, 0.2477], ["H", 0.6667, 0.6667, 0.2477], ["H", 0.6667, 0.1667, 0.2477], ["H", 0.8333, 0.5, 0.2477], ["H", 0.0, 0.8333, 0.2477], ["H", 1.0, 0.3333, 0.2477], ["Nb", 0.4671, 0.2727, 0.9417], ["Nb", 0.2199, 0.3535, 0.6922], ["O", 0.6654, 0.8617, 0.9641], ["Nb", 0.0355, 0.8745, 0.6411], ["O", 0.48, 0.4924, 0.6141], ["O", 0.7108, 0.5583, 0.7976], ["O", 0.9358, 0.1021, 0.8545], ["O", 0.8929, 0.5936, 0.8463], ["O", 0.7919, 0.079, 0.663], ["O", 0.3764, 0.1631, 0.8304], ["O", 0.9808, 0.4689, 0.6165], ["O", 0.3597, 0.6782, 0.6128], ["O", 0.9393, 0.765, 0.899], ["O", 0.5862, 0.7381, 0.6602], ["O", 0.2601, 0.5157, 0.8084], ["O", 0.8551, 0.6499, 0.614], ["Al", 0.9167, 0.4486, 0.8526], ["O", 0.4919, 0.9732, 0.6155], ["O", 0.1924, 0.485, 0.9186], ["O", 0.6262, 0.3987, 0.8489], ["Al", 0.5407, 0.0174, 0.9022], ["O", 0.5302, 0.5955, 0.8355], ["O", 0.0213, 0.4933, 0.8824], ["O", 0.4929, 0.0867, 0.8741], ["Nb", 0.9774, 0.8505, 0.9361], ["O", 0.9252, 0.7017, 0.6651], ["O", 0.0828, 0.5963, 0.7816], ["O", 0.7806, 0.2818, 0.8631], ["O", 0.1936, 0.903, 0.7933], ["O", 0.4052, 0.368, 0.9171], ["Nb", 0.5519, 0.2023, 0.8449], ["O", 0.297, 0.2858, 0.7171], ["Nb", 0.3921, 0.6427, 0.8315], ["O", 0.9774, 0.985, 0.6145], ["O", 0.5983, 0.6539, 0.7049], ["Al", 0.6043, 0.9798, 0.8038], ["O", 0.7926, 0.2103, 0.7191], ["O", 0.3022, 0.5456, 0.7002], ["O", 0.8936, 0.1837, 0.965], ["O", 0.4682, 0.8184, 0.8167], ["O", 0.8797, 0.0305, 0.7505], ["Al", 0.028, 0.3431, 0.6264], ["O", 0.4919, 0.6706, 0.9219], ["O", 0.3758, 0.6576, 0.9639], ["O", 0.8729, 0.9341, 0.9171], ["O", 0.8611, 0.704, 0.9591], ["O", 0.2827, 0.8117, 0.749], ["O", 0.9944, 0.4024, 0.8272], ["Al", 0.0349, 0.3508, 0.943], ["O", 0.1235, 0.0201, 0.7364], ["Nb", 0.0616, 0.4283, 0.791], ["O", 0.1102, 0.3436, 0.7611], ["O", 0.6861, 0.3647, 0.6152], ["O", 0.5272, 0.8722, 0.716], ["O", 0.1696, 0.9771, 0.9202], ["Nb", 0.004, 0.7837, 0.8626], ["O", 0.32, 0.6406, 0.8667], ["O", 0.1439, 0.9946, 0.6649], ["Nb", 0.4531, 0.9554, 0.7394], ["Nb", 0.3662, 0.5021, 0.9367], ["Nb", 0.2841, 0.9158, 0.9361], ["O", 0.1397, 0.8607, 0.9646], ["O", 0.403, 0.7994, 0.6668], ["Nb", 0.9462, 0.8838, 0.7438], ["O", 0.3169, 0.1913, 0.614], ["O", 0.42, 0.9171, 0.9646], ["O", 0.3281, 0.1552, 0.9648], ["O", 0.1477, 0.8466, 0.6157], ["O", 0.1821, 0.3561, 0.961], ["O", 0.3209, 0.183, 0.7733], ["O", 0.857, 0.8127, 0.7108], ["O", 0.6315, 0.3337, 0.9609], ["O", 0.9926, 0.4628, 0.96], ["O", 0.3971, 0.849, 0.9126], ["Nb", 0.19, 0.6341, 0.8948], ["O", 0.1565, 0.7621, 0.8693], ["Nb", 0.6986, 0.5799, 0.8319], ["O", 0.0279, 0.2555, 0.7092], ["O", 0.8766, 0.2871, 0.7767], ["Nb", 0.4757, 0.7135, 0.6928], ["Al", 0.8393, 0.0053, 0.6318], ["O", 0.0864, 0.1212, 0.8071], ["Nb", 0.2329, 0.0804, 0.8038], ["O", 0.9285, 0.212, 0.9152], ["Al", 0.1336, 0.7637, 0.7694], ["Nb", 0.8018, 0.4989, 0.6389], ["Nb", 0.7531, 0.7125, 0.6765], ["Al", 0.4981, 0.8164, 0.944], ["O", 0.4171, 0.0955, 0.7289], ["O", 0.7578, 0.9798, 0.8114], ["O", 0.8481, 0.8769, 0.6554], ["Nb", 0.9238, 0.2109, 0.7459], ["O", 0.9056, 0.8731, 0.7869], ["O", 0.889, 0.1747, 0.6145], ["O", 0.6793, 0.8835, 0.6141], ["O", 0.5649, 0.9974, 0.7698], ["O", 0.6104, 0.1263, 0.8188], ["O", 0.4682, 0.4529, 0.9642], ["Al", 0.2995, 0.1554, 0.737], ["Nb", 0.8151, 0.0207, 0.9423], ["O", 0.8302, 0.3712, 0.6663], ["O", 0.9899, 0.7469, 0.7519], ["Nb", 0.909, 0.9579, 0.8191], ["O", 0.46, 0.1079, 0.924], ["O", 0.6388, 0.0006, 0.9306], ["Nb", 0.8716, 0.2428, 0.682], ["O", 0.1518, 0.7233, 0.9242], ["O", 0.0822, 0.9457, 0.8418], ["O", 0.1804, 0.3548, 0.6125], ["O", 0.6747, 0.5258, 0.6615], ["O", 0.0539, 0.3327, 0.6624], ["Al", 0.3324, 0.345, 0.6257], ["O", 0.6796, 0.0166, 0.881], ["Nb", 0.4901, 0.8233, 0.6323], ["O", 0.3082, 0.3493, 0.6616], ["O", 0.8232, 0.7805, 0.8423], ["O", 0.963, 0.9839, 0.9631], ["Nb", 0.8523, 0.1642, 0.8772]]}, "definitions": "The barrier for holes is the channel's valence edge less the insulator's, and that for electrons is the insulator's conduction edge less the channel's. By our own rule, the glass's valence edge passes over one filled level for every 20 anions, which in oxides usually puts it 0.2 to 0.7 eV under the highest, and with nitrogen can put it further. Its conduction edge passes over up to as many empty levels that are spread over fewer than ten atoms.", "run_times": ["r²SCAN and HSE06 on the channel's crystal (4 atoms): 11 s on 16 vCPUs (Intel Xeon).", "melt, quench and vibrations of the glass with PET-MAD, 6 runs (96 atoms): 1,932 to 2,363 s each on 4 vCPUs (AMD EPYC).", "r²SCAN relaxation of the glass in the DFT code, 6 runs (96 atoms): 235 to 810 s each on 16 vCPUs (AMD EPYC, Intel Xeon).", "levels of the glass in the DFT code, once with HSE06 and twice with dielectric-dependent PBE0, 6 runs (96 atoms): 204 to 432 s each on 16 vCPUs (AMD EPYC, Intel Xeon).", "melt and quench of the insulator on the channel with PET-MAD, 10 runs (286 atoms): 745 to 2,671 s each on 16 vCPUs (AMD EPYC, Intel Xeon).", "r²SCAN relaxation of the stack in the DFT code, 10 runs (376 atoms): 476 to 778 s each on 16 vCPUs (AMD EPYC, Intel Xeon)."]}